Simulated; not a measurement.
{"formula": "MnCr4Te8", "space_group": "R-3m", "property": "magnetic moments under pressure", "method": {"name": "r²SCAN+rVV10, from cells of slightly less and more volume with the shape and atoms relaxed, at 0 K", "program": "dft", "known_error": "In our tests of r²SCAN on three strongly magnetic metals, the net moment's fall with pressure was within 12% of the measured one in two of them, but three times too small in YFe₂, and in 29 crystals whose d ln m/d ln V was 1 or more, another meta-GGA found no magnetic order in half, and typically differed by a factor of two in the rest."}, "notes": ["The values leave out spin–orbit coupling.", "The remaining notes are on the crystal's structure and ground state.", "r²SCAN+rVV10 can give a metal moments that are too large, or that the real one lacks, and can choose the wrong order."], "structure": {"cell": {"a": 7.777, "c": 19.468}, "sites": [["Mn", "3a", 0, 0, 0], ["Cr", "3b", 0, 0, 0.5], ["Cr", "9d", 0.5, 0, 0.5], ["Te", "6c", 0, 0, 0.2465], ["Te", "18h", 0.1657, 0.8343, 0.0868]], "relaxed_in": "r²SCAN+rVV10", "starting_structure": "a calculated one from the Alexandria database"}, "values": {"log_moment_slope_with_log_volume": 0.42, "hydrostatic_bulk_modulus_GPa": 41.0}, "ground_state": {"method": "r²SCAN+rVV10", "program": "dft", "energy_above_hull_meV_per_atom": 24, "magnetic_order": "ferromagnetic"}, "notes_on_the_results": {"notes": ["With 2% less and more volume (steps of 0.02 in ln V), and the shape and atoms relaxed, in the same magnetic order, the pressure changes by +0.87 and −0.77 GPa, which is a bulk modulus of 41.0 GPa. Each 1% of volume changes a by 0.25% and c by 0.51%.", "The integral of the spin density's size, which is 1.59 μB per atom, changes by −0.84% when squeezed and by +0.83% when stretched, so d ln m/d ln V is 0.42. The net moment changes by −0.031 and +0.028 μB per formula unit."]}, "run_times": {"this_property": ["r²SCAN+rVV10 relaxation in a fixed cell, 7 runs (13 atoms, 320 k-points, spin-polarised): from 38 s (2 steps) to 78 s (4 steps) on 16 vCPUs (Intel Xeon), summing to 5.7 min."]}}